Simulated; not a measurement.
{"formula": "Mn3Fe(PO4)6", "space_group": "R3", "property": "electric field gradients and quadrupole couplings", "method": {"name": "r²SCAN+U (U = 1.7 eV on Mn and 2.5 eV on Fe)", "program": "dft", "known_error": "In our tests on 74 crystals, none a known magnet or with a U, 83 quadrupole couplings lay typically 10% from the measured ones, but small ones can be far off, and in four salts with nearly degenerate d orbitals Fe's Mössbauer splittings were mostly 1.6 to 3 times too large."}, "notes": ["The gradients are for atoms at rest. Vzz is the tensor's principal value of largest size. A coupling is the size of eQVzz/h, for the isotope's tabulated quadrupole moment Q (Stone, IAEA, INDC(NDS)-0833, 2021). A site's number counts its element's sites in the structure's order.", "The gradients are those of the magnetic state, whose order, uneven filling of the orbitals or slight distortion can give a site a gradient or an asymmetry that the structure's symmetry forbids. Where it makes a site's atoms differ, the largest is given. An NQR line leaves out the hyperfine field of that order, which would split it.", "The remaining notes are on the crystal's structure and ground state.", "r²SCAN+U can choose the wrong magnetic order, or give one to a crystal that really has none."], "caution": "Some of these results are doubtful; see the notes after them.", "structure": {"cell": {"a": 8.092, "c": 21.516}, "sites": [["Mn", "3a", 0, 0, 0], ["Mn", "3a", 0, 0, 0.2114], ["Mn", "3a", 0, 0, 0.4919], ["Fe", "3a", 0, 0, 0.7055], ["P", "9b", 0.0016, 0.7171, 0.6018], ["P", "9b", 0.0029, 0.2842, 0.1015], ["O", "9b", -0.0306, 0.8018, 0.2644], ["O", "9b", 0.0941, 0.226, 0.7555], ["O", "9b", 0.0081, 0.8114, 0.54], ["O", "9b", 0.0881, 0.2166, 0.0501], ["O", "9b", 0.2012, 0.7562, 0.3203], ["O", "9b", 0.1419, 0.4734, 0.8307], ["O", "9b", 0.2031, 0.7588, 0.6165], ["O", "9b", 0.1364, 0.4995, 0.106]], "relaxed_in": "r²SCAN+U (U = 1.7 eV on Mn and 2.5 eV on Fe)", "starting_structure": "a calculated one from the Materials Project"}, "values": {"sites": {"Mn1": {"Vzz_1e21_V_per_m2": -0.27, "asymmetry": 0.0, "Vzz_axis": "along c", "isotope": "55Mn", "quadrupole_coupling_size_MHz": 2.14, "highest_NQR_line_MHz": 0.643}, "Mn2": {"Vzz_1e21_V_per_m2": 0.07, "asymmetry": 0.0, "Vzz_axis": "along c", "isotope": "55Mn", "quadrupole_coupling_size_MHz": 0.548, "highest_NQR_line_MHz": 0.164}, "Mn3": {"Vzz_1e21_V_per_m2": 0.05, "asymmetry": 0.0, "Vzz_axis": "along c", "isotope": "55Mn", "quadrupole_coupling_size_MHz": 0.382, "highest_NQR_line_MHz": 0.115}, "Fe": {"Vzz_1e21_V_per_m2": 0.09, "asymmetry": 0.0}, "P1": {"Vzz_1e21_V_per_m2": -1.14, "asymmetry": 0.15}, "P2": {"Vzz_1e21_V_per_m2": 1.3, "asymmetry": 0.42}, "O1": {"Vzz_1e21_V_per_m2": 9.4, "asymmetry": 0.03, "isotope": "17O", "quadrupole_coupling_size_MHz": 5.82, "highest_NQR_line_MHz": 1.75}, "O2": {"Vzz_1e21_V_per_m2": 10.2, "asymmetry": 0.66, "isotope": "17O", "quadrupole_coupling_size_MHz": 6.3, "highest_NQR_line_MHz": 1.76}, "O3": {"Vzz_1e21_V_per_m2": 11.4, "asymmetry": 0.11, "isotope": "17O", "quadrupole_coupling_size_MHz": 7.06, "highest_NQR_line_MHz": 2.11}, "O4": {"Vzz_1e21_V_per_m2": 10.5, "asymmetry": 0.43, "isotope": "17O", "quadrupole_coupling_size_MHz": 6.52, "highest_NQR_line_MHz": 1.89}, "O5": {"Vzz_1e21_V_per_m2": 10.5, "asymmetry": 0.91, "isotope": "17O", "quadrupole_coupling_size_MHz": 6.47, "highest_NQR_line_MHz": 1.74}, "O6": {"Vzz_1e21_V_per_m2": 11.0, "asymmetry": 0.0, "isotope": "17O", "quadrupole_coupling_size_MHz": 6.81, "highest_NQR_line_MHz": 2.04}, "O7": {"Vzz_1e21_V_per_m2": 10.5, "asymmetry": 0.3, "isotope": "17O", "quadrupole_coupling_size_MHz": 6.52, "highest_NQR_line_MHz": 1.92}, "O8": {"Vzz_1e21_V_per_m2": 10.5, "asymmetry": 0.45, "isotope": "17O", "quadrupole_coupling_size_MHz": 6.52, "highest_NQR_line_MHz": 1.88}}}, "ground_state": {"method": "r²SCAN+U", "program": "dft", "energy_above_hull_meV_per_atom": 103, "magnetic_order": "ferromagnetic", "kind_of_order_is_decided_in_this_method": false}, "notes_on_the_results": {"notes": ["By Löwdin's projections, Mn1's d orbitals hold 4.86 electrons, and dxy + dx²−y² − (dxz + dyz)/2 − dz² is −0.02, with z along the axis of Vzz; Mn2's d orbitals hold 4.86 electrons, and dxy + dx²−y² − (dxz + dyz)/2 − dz² is +0.02, with z along the axis of Vzz; Mn3's d orbitals hold 4.85 electrons, and dxy + dx²−y² − (dxz + dyz)/2 − dz² is +0.02, with z along the axis of Vzz. These counts move charge from anions to cations, so they compare only between sites with like neighbours, and to about 0.03 electron. A positive imbalance makes Vzz more positive, but uneven p orbitals, which aren't counted, often outweigh it.", "At Fe, P1, P2, O1, O2, O3, O4, O5, O6, O7 and O8, a coarser mesh of k-points may change the gradient by up to a quarter, or by 0.04 × 10²¹ V/m² where it is small.", "Where the asymmetry is near 1, Vzz's sign and axis say little.", "The remaining notes are on the crystal's structure and ground state.", "The crystal's relaxation moved far from the starting structure.", "The magnetic order is undecided, since the lowest states are too close to rank with confidence.", "The Mn ions lie on a symmetry axis and, by a rough count from the net moment, may have their d level partly filled. Uniform strains that split it led to no clearly lower state, but no run started from a Jahn–Teller distortion that alternates from ion to ion. So r²SCAN+U could have missed a gap that needs such a distortion, or an order of the orbitals or charges.", "The electrons with a U may settle in several states, and this is the lowest that a search found in this cell.", "The ground state's Fermi level lies less than 0.1 eV below a gap of about 0.4 eV, with 1 hole between them for every 34 atoms.", "The crystal comes out as a metal with its U, which suits insulators: a U favours moments, and an order of charges or orbitals that would open a gap can be missed."]}, "run_times": {"this_property": ["r²SCAN+U single point with electric field gradients, 2 runs (34 atoms, spin-polarised): 2.0 min (5×5×5 k-mesh) and 5.7 min (320 k-points) on 16 vCPUs (Intel Xeon).", "r²SCAN+U single point (34 atoms, 6×6×6 k-mesh, spin-polarised): 1.9 min on 16 vCPUs (AMD EPYC).", "Together these used 2.5 vCPU-hours."]}}